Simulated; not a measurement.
{"formula": "TaSbO4", "space_group": "Pnna", "property": "electronic permittivity and Born charges", "method": {"name": "HSE06 perturbation theory, with the ions held, on the structure from r²SCAN", "program": "dft", "known_error": "In our tests of HSE06 on 19 crystals without moments, the electronic permittivity was typically 2% from the measured one, and at worst 35% too low."}, "notes": ["The indices and the reflectance, at normal incidence, hold well below the gap and above the vibrations, and the polarisability is by Clausius and Mossotti's relation. A single permittivity is a mean over directions, and the single index and the reflectance follow from the mean electronic permittivity. The principal indices are listed lowest first, and the birefringence is their spread.", "Tensors have x along a and y in the plane of a and b, and a Born tensor is that of the atom at its site's listed position, with a row for each direction of the field. An element's sites are numbered in the structure's order.", "The values leave out spin–orbit coupling.", "The remaining notes are on the crystal's structure and ground state.", "In a wide-gap oxide of Ti, V, Nb, Ta, Mo or W, the gap in r²SCAN is typically 0 to 15% below the measured edge of absorption, by our tests."], "caution": "Some of these results are doubtful; see the notes after them.", "structure": {"cell": {"a": 5.56, "b": 11.886, "c": 4.97}, "sites": [["Ta", "4d", 0.1236, 0.25, 0.25], ["Sb", "4c", 0.25, 0, 0.6958], ["O", "8e", 0.0808, 0.0948, 0.4165], ["O", "8e", 0.1513, 0.6991, 0.5076]], "relaxed_in": "r²SCAN", "starting_structure": "a calculated one from the Materials Project"}, "values": {"electronic_permittivity": 4.94, "refractive_index": 2.22, "principal_refractive_indices": [2.178, 2.205, 2.283], "birefringence": 0.106, "reflectance_below_the_gap": 0.144, "electronic_polarisability_Å3_per_formula_unit": 11.1, "electronic_permittivity_tensor": [[5.21, 0, 0], [0, 4.86, 0], [0, 0, 4.74]], "born_charges_e": [{"site": "Ta", "mean": 7.67, "tensor": [[7.99, 0, 0], [0, 6.98, -0.39], [0, 0.8, 8.05]]}, {"site": "Sb", "mean": 4.13, "tensor": [[4.57, 0.19, 0], [0.61, 4.38, 0], [0, 0, 3.43]]}, {"site": "O1", "mean": -2.77, "tensor": [[-2.58, -0.24, -1.07], [-0.45, -3.6, 1.31], [-0.44, 1.11, -2.12]]}, {"site": "O2", "mean": -3.13, "tensor": [[-3.7, -0.25, 2.16], [-0.06, -2.08, 0.48], [2.2, 0.56, -3.62]]}]}, "measured": ["Measured on SbTaO4 (stibiotantalite, Pna21): refractive index 2.374 (at 589 nm, least principal value).", "Measured on SbTaO4 (stibiotantalite, Pna21): refractive index 2.37 (at 589 nm, least principal value).", "Measured on SbTaO4 (stibiotantalite, Pna21): size of the birefringence 0.08 (single crystal, at 589 nm)."], "ground_state": {"method": "r²SCAN", "program": "dft", "energy_above_hull_meV_per_atom": 0, "magnetic_order": "none"}, "notes_on_the_results": {"notes": ["The field's k-mesh was a little too coarse. So the response is corrected by two thirds of the change that r²SCAN shows from that mesh to a converged one, since HSE06's electronic permittivity changed by about that share in our tests. Uncorrected, its mean is 4.82.", "The structure's stability wasn't tested in HSE06. In r²SCAN a vibration at Γ is imaginary, at 36i cm⁻¹."]}, "run_times": {"this_property": ["HSE06 single point (24 atoms, 8 k-points): 30 s on 16 vCPUs (AMD EPYC).", "HSE06 DFPT permittivity and Born charges with their ground state (24 atoms, 8 k-points): 7.6 min on 16 vCPUs (AMD EPYC).", "r²SCAN DFPT permittivity and Born charges with their ground state (24 atoms, 8 k-points): 86 s on 4 vCPUs (AMD EPYC).", "r²SCAN DFPT permittivity and Born charges with their ground state (24 atoms, 24 k-points, 8×8×8 k-mesh for the field's response in a reduced basis): 3.8 min on 16 vCPUs (AMD EPYC).", "Together these used 3.3 vCPU-hours."]}}